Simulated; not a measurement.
{"formula": "InBr3", "space_group": "R-3", "property": "point defect", "of": {"defect": "Al on In's site"}, "method": {"name": "r²SCAN+rVV10 supercell at one k-point, searched from several starting structures in PBEsol, corrected for its size, and set against HSE06's band edges", "program": "VASP 6.6.1, with our DFT code for the band edges and the permittivity, and pydefect 0.10.1 for the correction"}, "notes": ["Charges from +2 to −2 were calculated, in a supercell of 48 atoms whose images lie 12.0 Å apart. There, at one mean-value k-point, away from Γ, VASP relaxed 13 defect structures with PBEsol, and then, with r²SCAN+rVV10, the best at each charge that the defect held. A relaxation stops, often at its first step in the second functional, once it is predicted to gain under 4 meV more in the first or 8 meV in the second, and that gain is counted. One that runs out of steps may have up to 50 meV left. The size correction (after Kumagai and Oba) uses a static permittivity of 4.3 to 8.5 by axis.", "Br₂ is taken as no richer than at 1000 K and 1 bar, and all else is at 0 K.", "An electron that might trap itself beside it wasn't sought. This Al has its usual valence at a charge of 0, so at −2 the last electrons may be trapped on the host's atoms beside it. Only the nearest neighbours are listed, so longer bonds may be left out. HSE06 often makes so wide a gap too narrow, by a few tenths of an eV or, in the widest, by over 2 eV, so levels may lie further from one edge or both than is given, and one just inside the true gap may be missed. The edges' error also passes into the formation energies of charged states, and of those with a shallow or localised carrier.", "The remaining notes are on the crystal's structure and ground state.", "The gap of a halide in r²SCAN+rVV10 is typically 25 to 35% too narrow, by our tests."], "caution": "Some of these results are doubtful; see the notes after them.", "values": {"host_band_gap_eV": 3.81, "stable_charges": [0], "further_charges_may_be_stable": true, "transition_levels": [], "formation_energy_with_fermi_level_at_valence_band_top_eV": {"0": 0.07}, "formation_energy_with_fermi_level_in_mid_gap_eV": 0.07, "growth_for_these_energies": {"favours_the_defect": "most", "chemical_potentials_from_elements_at_0_K_eV": {"Al": -1.74, "In": -0.79}, "in_equilibrium_with": ["solid AlBr₃ (structure by analogy)"]}}, "structure": {"cell": {"a": 6.721, "c": 18.9}, "sites": [["In", "6c", 0, 0, 0.1662], ["Br", "18f", 0.0011, 0.3467, 0.418]], "relaxed_in": "r²SCAN+rVV10", "starting_structure": "a calculated one from the Open Quantum Materials Database"}, "ground_state": {"method": "r²SCAN+rVV10", "program": "our DFT code", "energy_above_hull_meV_per_atom": 0, "magnetic_order": "none"}, "notes_on_the_results": {"notes": ["Aligned by the mean electrostatic potential, HSE06's valence-band top lies 0.45 eV below r²SCAN+rVV10's, and its conduction-band bottom 0.19 eV above r²SCAN+rVV10's, whose gap is 3.17 eV with the supercell's settings. Unless it is said below, a deep level stays put while those edges move, so its depth changes by that edge's shift.", "At a charge of 0, it has 6 Br at 2.51 Å, where In had 6 Br at 2.69 Å. At a charge of −2, it has 6 Br at 2.49 to 2.56 Å, where In had 6 Br at 2.69 Å. At a charge of +1 the defect has the localised hole. It is shared by two Br, which close from 3.62 to 2.99 Å and hold 48% of its orbital each.", "The following capture's numbers are only for information, and aren't settled, since the energy of one of its two charges isn't. At a charge of +1 the defect can capture an electron from the conduction-band bottom, which frees 3.08 eV. The atoms then move, by 6.8 amu^½ Å in mass-weighted distance, and give 1.21 eV to phonons, so the emission peaks at 1.88 eV. Of that relaxation, 0.20 eV is the correction for the cell's size, mostly for the ions' polarisation beyond it. The motion and its forces are only those within the cell. By the forces that set off that motion, the phonons' mean energy is 22 meV, and so the Huang–Rhys factor is 56. That makes the band 0.38 eV wide at half its height in the cold, and 0.61 eV at 300 K. The two states' parabolas cross 0.73 eV up, which is the classical barrier to capture without light. Any error in HSE06's gap passes into these energies.", "At a charge of −2, but for the move of the conduction-band bottom to HSE06's, electrons are bound hardly more deeply than in the perfect crystal, if at all, and may lie on the host. So that charge isn't counted. A hole traps itself beside it by 0.72 eV, and in the perfect crystal by 0.57 eV, so the defect hardly binds it, and the energy and levels at a charge of +1 aren't counted. Whether a charge more negative than 0 is stable isn't known, since that turns on an energy that this method can't give.", "These numbers aren't settled, and are only for information. With the Fermi level at the valence-band top, the formation energy came out at −0.65 eV at a charge of +1, 3.87 eV at −1 and 7.67 eV at −2. A localised carrier's energy is from an orbital of the distorted cell without it, and moves with its band edge from r²SCAN to HSE06. Counted from the valence-band top, the runs put the level (+1/0) at 0.72 eV and the level (0/−2) at 3.80 eV."], "on_the_method": {"known_error": "This sort of defect wasn't checked systematically, but donors' levels deeper than 0.1 eV were 0.4 eV from measured ones on average, and anion vacancies' 0.6 eV; formation energies were 0.5 eV off for Schottky and Frenkel pairs, nearly all in halides, and a like calculation of neutral oxygen vacancies was 0.8 eV off."}}, "run_times": {"this_property": ["Our DFT code, r²SCAN single point, 2 runs (8 atoms): 6 s (50 k-points) and 9 s (196 k-points) on 4 vCPUs (Intel Xeon).", "Our DFT code, r²SCAN single point with band energies, 4 runs (8 atoms): from 6 s (50 k-points, bands at 18 k-points) to 8 s (50 k-points, bands at 41 k-points) on 4 vCPUs (Intel Xeon), summing to 27 s.", "Our DFT code, HSE06 single point with band energies (8 atoms, 25 k-points, bands at 5 k-points): 52 s on 16 vCPUs (Intel Xeon).", "Our DFT code, r²SCAN DFPT Γ-point phonons, permittivity and Born charges with their ground state (8 atoms, 50 k-points, further k-points of its own for the field's response): 34 s on 16 vCPUs (Intel Xeon).", "pydefect, finite-size charge corrections, 18 runs: 2 to 5 s each on 4 vCPUs (AMD EPYC), summing to 49 s.", "Its runs, timed or not, include those on the perfect crystal, and any on an element, but not those behind its hull of competing phases."]}}